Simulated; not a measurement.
{"formula": "CaBe13", "space_group": "Fm-3c", "property": "optical response and colour of a metal", "method": {"name": "r²SCAN", "program": "dft", "known_error": "In our tests on 21 metals, its reflectance near 633 nm missed the measured one by 4 percentage points in the median, but by 19 to 28 in copper, TiN and AuAl₂, and in an earlier test by 38 in VN."}, "notes": ["The spectrum is that of independent particles, without local fields or spin–orbit coupling. The free electrons' damping isn't calculated, but taken as 0.1 eV. The transitions between bands are smeared by 0.1 eV, and their lifetimes, which would smooth peaks and dips, are left out.", "A reflectance is a flat surface's at normal incidence, and the colour is that of its mirror reflection in daylight. They and ε are means over polarisations. The film is free-standing and has that mean ε, and the sunlight is AM1.5G. The sphere is far smaller than the wavelength, and a value for a range is a mean over photon energy.", "The lowest plasmon is taken as the first energy at which ε₁ rises through zero with an ε₂ under 2, or under 5 if that zero is sharp. The strongest peak of energy loss can lie far higher. Over 8 eV ε₁ often grazes zero, so the plasmon can be many eV wide, and another zero could have counted. Its energy hasn't been tested against measurement."], "values": {"unscreened_plasma_energy_of_free_electrons_eV": 3.07, "lowest_plasmon_eV": 16.96, "interband_onset_eV": null, "reflectance_percent": {"450 nm": 49, "550 nm": 59, "633 nm": 56, "650 nm": 57}, "permittivity_at_633_nm": {"ε1": -0.08, "ε2": 22}, "interband_ε2": {"0.5 eV": 28, "0.75 eV": 22, "1 eV": 23, "1.25 eV": 32, "1.5 eV": 33, "2 eV": 22, "3 eV": 12, "5 eV": 11}, "plasmonic_quality_−ε1/ε2_at_633_nm": 0.0, "colour_CIELAB": {"L*": 80, "a*": -4, "b*": 7, "C*": 8}, "sunlight_absorbed_by_an_opaque_piece_percent": 45, "daylight_through_a_10_nm_film_percent": 21, "absorption_of_a_small_sphere_in_water_um2_per_um3": {"400 to 700 nm": 16, "700 to 1350 nm": 3.9}, "mean_interband_ε2_from_800_to_2500_nm": 27}, "structure": {"cell": {"a": 10.247}, "sites": [["Ca", "8a", 0.25, 0.25, 0.25], ["Be", "8b", 0, 0, 0], ["Be", "96i", 0, 0.1119, 0.1766]], "relaxed_in": "r²SCAN", "starting_structure": "a calculated one from the Materials Project"}, "ground_state": {"method": "r²SCAN", "program": "dft", "energy_above_hull_meV_per_atom": 0, "magnetic_order": "none"}, "notes_on_the_results": {"notes": ["The mean ε₁ first rises through zero at 0.65 eV, but with an ε₂ of 26 that is too damped to count as a plasmon. The lowest zero that is sharp, or has little loss, is the plasmon at 16.96 eV.", "Up to 8 eV, the mean ε₂ of the transitions between bands has local peaks of 34 at 1.4 eV and 14 at 4.6 eV. It is already over 1 at 0.3 eV, the lowest energy that is looked at, so no onset is given. A clear window, in which it stays under 1 just above the plasmon, is looked for only where the plasmon lies under 5 eV.", "The absorption of a small sphere of it in water has no strong, clear peak between 0.5 and 5 eV, but rises to 50 μm² per μm³ by 5 eV. The sphere's plasmon needs ε₁ near −3.5 and a small ε₂."]}, "run_times": {"this_property": ["r²SCAN single point with independent-particle optics (28 atoms, 6×6×6 k-mesh, 102 empty bands): 7.5 min on 4 vCPUs (AMD EPYC)."]}}